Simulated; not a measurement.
{"formula": "CsMnP6O18", "space_group": "P-1", "property": "magnetic ground state among collinear orders", "method": {"name": "r²SCAN+U (U = 1.7 eV on Mn)", "program": "dft", "known_error": "On oxides and halides with a U in our tests, it told rightly whether a magnet has a net moment or is an antiferromagnet in 158 of 184, missed measured ordered moments by 0.3 μB on average, and gave an order to 10 of 11 that really have none. Its competing phases and elements may have used any of our builds. Put on one zero, their energies agreed within 0.13 meV per atom in nine of ten, but about one magnetic run in fifty ended in another state."}, "notes": ["The moments are spins alone, and a site's is that within a sphere whose radius is about 0.4 of its atom's shortest bond.", "A label such as O9 counts that element's sites, in the structure's order.", "In our tests on oxides, the gap in r²SCAN with a U missed measured ones by 0.5 eV on average, and was about as often too wide as too narrow."], "caution": "Some of these results are doubtful; see the notes after them.", "values": {"magnetic_order": "ferromagnetic", "kind_of_order_is_decided_in_this_method": true, "net_moment_μB_per_formula_unit": 4.0, "magnetisation_T": 0.11, "site_moments_μB": {"Mn": 2.6, "O9": 0.37, "O13": 0.12, "O16": 0.23}}, "structure": {"cell": {"a": 8.757, "b": 10.034, "c": 10.139, "alpha": 95.46, "beta": 102.16, "gamma": 107.3}, "sites": [["Cs", "2i", 0.0274, 0.7815, 0.0243], ["Mn", "2i", 0.0115, 0.7557, 0.4991], ["P", "2i", 0.21, 0.543, 0.4791], ["P", "2i", 0.2164, 0.0564, 0.4748], ["P", "2i", 0.2879, 0.7242, 0.7434], ["P", "2i", 0.2889, 0.2367, 0.7371], ["P", "2i", 0.3619, 0.1862, 0.2643], ["P", "2i", 0.3711, 0.6112, 0.262], ["O", "2i", 0.0707, 0.1079, 0.4273], ["O", "2i", 0.0832, 0.6127, 0.4242], ["O", "2i", 0.1329, 0.2702, 0.6731], ["O", "2i", 0.1475, 0.3837, 0.4431], ["O", "2i", 0.1627, 0.788, 0.6686], ["O", "2i", 0.1718, 0.8974, 0.4417], ["O", "2i", 0.2221, 0.0918, 0.1563], ["O", "2i", 0.268, 0.6852, 0.8748], ["O", "2i", 0.2689, 0.4704, 0.1709], ["O", "2i", 0.2745, 0.5867, 0.6371], ["O", "2i", 0.2925, 0.1048, 0.6331], ["O", "2i", 0.3048, 0.2077, 0.8761], ["O", "2i", 0.3209, 0.7311, 0.2194], ["O", "2i", 0.3612, 0.1235, 0.4103], ["O", "2i", 0.3635, 0.598, 0.4198], ["O", "2i", 0.3893, 0.3411, 0.3038], ["O", "2i", 0.4366, 0.3645, 0.7149], ["O", "2i", 0.4642, 0.8318, 0.7473]], "relaxed_in": "r²SCAN+U (U = 1.7 eV on Mn)", "starting_structure": "a calculated one from the Alexandria database"}, "ground_state": {"method": "r²SCAN+U", "program": "dft", "energy_above_hull_meV_per_atom": 62}, "notes_on_the_results": {"notes": ["By their coarse meshes of k-points, the list's energies can be several meV off.", "The runs in the list of orders had another structure, spin state or filling of the orbitals than the ground state, so their energies don't measure the coupling of its spins.", "The crystal's relaxation began in space group P-1 with 26 atoms in the primitive cell, and didn't keep that symmetry.", "This is the lowest state found from 24 collinear starts. The list's distances and energies, per Mn, are from rougher runs with fewer k-points, on one structure from earlier in the search, far from the final one. With the two compared states relaxed and with the full k-points, the best other state (spins opposed in half of the pairs at 5.02 Å, half at 8.70 Å and none at 10.14 Å) lies 1.7 meV per Mn higher. The list leaves out further states, from +18.9 up.", "Parallel spins gain 103 meV per Mn by a distortion that changes the crystal's symmetry, to which an opposed order led, and the comparison allows for that."]}}